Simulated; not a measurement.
{"formula": "Nb3Si", "space_group": "I-4", "property": "phonon-limited electrical resistivity", "method": {"name": "An attempt at harmonic phonons and their coupling to the electrons by linear response in r²SCAN, without spin–orbit coupling, and then at the Boltzmann equation, whose result our own script scales to the converged plasma energy", "program": "dft"}, "notes": ["The DFT code relaxed the crystal again in r²SCAN, where its volume is the same. Linear response gave its harmonic phonons and their coupling to the electrons, on a mesh that stands for a supercell 15 Å wide. The electrons' smearing of 0.4 eV, with which the phonons were calculated, can hide a weak charge-density wave. For the sums over the Fermi surface, the phonons and their coupling were interpolated onto a much denser mesh."], "caution": "Some of these results are doubtful; see the notes after them.", "values": {"resistivity_300K_microohm_cm": null}, "structure": {"cell": {"a": 10.292, "c": 5.147}, "sites": [["Nb", "8g", 0.014, 0.143, 0.2356], ["Nb", "8g", 0.0822, 0.5968, 0.0124], ["Nb", "8g", 0.1926, 0.7165, 0.4961], ["Si", "8g", 0.0263, 0.2086, 0.7323]], "relaxed_in": "r²SCAN", "starting_structure": "a calculated one from the Materials Project"}, "ground_state": {"method": "r²SCAN", "program": "dft", "energy_above_hull_meV_per_atom": 47, "magnetic_order": "none"}, "notes_on_the_results": {"notes": ["No value is given. Its Fermi surface has features that are too fine for the mesh. No larger mesh was tried, by our limits on a calculation's memory and time.", "The run's numbers follow all the same. They may be far off.", "By the Boltzmann equation, phonons give a perfect crystal 254 μΩ cm at 300 K, as the inverse of its mean conductivity. It is 226 in the plane of a and b, and 342 along c.", "Carriers, in r²SCAN: a plasma energy of 1.50 eV, 0.51 states per eV per atom at the Fermi level, and a root mean square speed of 0.17 × 10⁶ m/s. The plasma energy is a root mean square over directions. It is 1.65 in the plane of a and b, and 1.16 along c. The density of states is averaged over much less than 0.1 eV, and a mean over that range differs from it.", "Scattering: λ = 0.44, and λ_tr = 0.43 with each collision counted by how much it turns the current. Half of λ_tr comes from phonons under 16.7 meV. The lifetime, by Drude's formula, is 8.51 fs.", "In μΩ cm, the resistivity is 1207 λ_tr over the square of the plasma energy in eV, times 0.96 for how fully 300 K excites the phonons, and times 1.17 for the rest: the current favours the states that scatter least, and the bands change within kT of the Fermi level. With only the temperature and the phonons' excitation changed, as in Ziman's formula, it rises by 0.362% per K at 300 K, and falls to 40.5 μΩ cm at 77 K, where that formula errs high. Half of the resistivity at 77 K comes from phonons under 14.3 meV.", "The mean free path, weighted by the current, is 1.64 nm. That is so short that a real crystal's resistivity would begin to saturate, below this value. A square wire 8 nm wide along a, the best of three directions at right angles, would have 261 μΩ cm, if its walls scatter every electron diffusely. Wires in other directions may differ: in our two tests on cubic metals, they gave up to 7% more in NiAl, and about twice as much in ReO₃.", "By Drude's formula, the resistivity is scaled from the plasma energy on the Fermi surface's mesh to the converged one. The mean free path isn't scaled, and its change with the mesh isn't given. With an eighth of the points on the mesh for the Fermi surface, the resistivity comes out within 1%, and the wire's differs by under 1%. The density of states on the mesh for the Fermi surface is 10% below the converged one, so λ is probably about as much too low. The figure that is given for the states at the Fermi level is the converged one, and not the mesh's. The phonons' own mesh wasn't refined. The phonons were calculated directly at none of the wavevectors that would double the primitive cell, so an instability there could be missed.", "The remaining notes are on the crystal's structure and ground state.", "Another structure of this formula, a measured one (COD 2106741) in space group P4_2/n, lies 36 meV per atom below the crystal."], "on_the_method": {"known_error": "In our tests it gave 0.35 to 1.6 times the measured resistivities of 37 compounds, and typically 0.85 times. Those runs had passed the checks that this one failed."}}, "run_times": {"this_property": ["r²SCAN single point (16 atoms, 45 k-points): 11 s on 4 vCPUs (AMD EPYC).", "r²SCAN single point (16 atoms, 320 k-points): 13 s on 16 vCPUs (AMD EPYC).", "r²SCAN relaxation (16 atoms, 160 k-points, 3 steps): 15 s on 16 vCPUs (AMD EPYC).", "r²SCAN DFPT electron–phonon coupling with its ground state, Boltzmann resistivity and Eliashberg equations (16 atoms, 6×6×6 k-mesh, 3×3×3 q-mesh, 16×16×16 fine k- and q-mesh): 36 min on 60 vCPUs (AMD EPYC).", "Together these used 36 vCPU-hours."]}}